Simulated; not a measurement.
{"formula": "Fe3RhN", "space_group": "Pm-3m", "property": "surface energy and work function", "of": {"face": "(1 1 0)", "terminations": ["FeRhN, with 2 Fe at 1.36 Å beneath it as cut", "2 Fe, with FeRhN at 1.36 Å beneath it as cut"]}, "method": {"name": "r²SCAN on a slab", "program": "dft", "known_error": "In our r²SCAN tests on four faces of Fe and Ni, work functions were 0.25 to 1.0 eV too low, and Fe's mean surface energy matched measurement; other magnets' are untested."}, "notes": ["The slab was started in the crystal's magnetic order, and no other was tried at the face.", "The surface stress is rough: in our test on one face of a metal, it went from 0.8 to 1.9 N/m with the mesh and the thickness.", "The moments are sizes, for each element's outermost atoms, however deep those lie. Each is within a sphere whose radius is about 0.4 of its atom's shortest bond, so a change in that bond at the face changes the value by that alone.", "The cut breaks 28.8 Fe–Fe (2.71 Å), 28.8 Fe–Rh (2.71 Å) and 9.6 Fe–N (1.92 Å) bonds per nm², for the two new faces together.", "The slab's two sides differ, so its energy and stress are their means, and any pair of numbers is in the order of the terminations.", "The slab is bare and stoichiometric. A learned potential (PET-OMat) chose its cut and starting positions, from which r²SCAN relaxed it, with its middle held. A reconstruction may have been missed, and no other thickness was tried.", "The remaining notes are on the crystal's structure and ground state.", "r²SCAN can give a metal moments that are too large, or that the real one lacks, and can choose the wrong order."], "caution": "The crystal's structure or ground state is in some doubt; see the notes after the results.", "structure": {"cell": {"a": 3.837}, "sites": [["Fe", "3c", 0, 0.5, 0.5], ["Rh", "1a", 0, 0, 0], ["N", "1b", 0.5, 0.5, 0.5]], "relaxed_in": "r²SCAN", "starting_structure": "a calculated one from the Materials Project", "slab": {"atoms": 20, "thickness_A": 10.9, "surface_cell": {"a": 3.84, "b": 5.43, "gamma": 90.0}}}, "values": {"mean_surface_energy_J_per_m2": 2.11, "work_function_eV": [4.26, 3.9], "mean_tensile_surface_stress_averaged_over_directions_N_per_m": -0.3, "outer_atoms_move_out_from_slab_middle_A": [{"Fe": -0.02, "Rh": -0.25, "N": 0.06}, {"Fe": -0.2}], "moment_within_spheres_of_topmost_atoms_μB": [{"Fe": 2.87, "Rh": 1.11}, {"Fe": 2.92, "Rh": 1.02}], "their_moment_within_spheres_in_the_crystal_μB": [{"Fe": 2.74, "Rh": 1.01}, {"Fe": 2.74, "Rh": 1.01}]}, "ground_state": {"method": "r²SCAN", "program": "dft", "energy_above_hull_meV_per_atom": 42, "magnetic_order": "ferromagnetic"}, "notes_on_the_results": {"notes": ["Another cut of this face gives 2.12 J/m², as the mean of its two sides.", "Another cut of this face gives 2.2 J/m².", "The remaining notes are on the crystal's structure and ground state.", "The ground state leaves out spin–orbit coupling, which is strong on Rh, and can change or remove the moments, and with them the order and any gap."]}, "run_times": {"this_property": ["The learned potential PET-OMat, first guess at the structure, which DFT may not use (5 atoms): 12 s on 4 vCPUs (AMD EPYC).", "The learned potential PET-OMat, screening and relaxations of candidate slabs, 3 runs (at most 96 atoms): from 28 s (1 face) to 1.9 min (7 faces) on 16 vCPUs (AMD EPYC), summing to 3.0 min.", "r²SCAN relaxation in a fixed cell, 6 runs (spin-polarised, cell with vacuum): from 29 s (15 atoms, 100 k-points, 5 steps) to 4.5 min (50 atoms, 28 k-points, 8 steps) on 16 vCPUs (AMD EPYC), summing to 12 min.", "r²SCAN single point, 9 runs (spin-polarised): from 22 s (15 atoms, 225 k-points, cell with vacuum) to 3.1 min (50 atoms, 60 k-points, cell with vacuum) on 16 vCPUs (AMD EPYC), summing to 12 min.", "r²SCAN single point, 3 runs (5 atoms, spin-polarised): from 31 s (3,825 k-points) to 84 s (3,600 k-points) on 4 vCPUs (AMD EPYC), summing to 2.4 min.", "Together these used 7.4 vCPU-hours.", "These runs were for 6 cuts of its faces together."]}}